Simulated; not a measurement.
{"formula": "C14H16AlNS2", "space_group": "P-1", "property": "effective masses", "method": {"name": "r²SCAN+rVV10 without spin–orbit coupling or phonons, as the bare bands' conductivity masses, averaged over each edge's carriers at 300 K", "program": "The DFT code and BoltzTraP2 26.3.1"}, "notes": ["A carrier's mass is the harmonic mean over directions.", "The distance to the next band is the least at one k-point, among the states within 0.1 eV of the edge.", "A density-of-states mass gives the effective density of states at 300 K, and can lie under the conductivity mass where a band isn't parabolic.", "Values are capped at 50 mₑ. A heavier mass is only rough, and the interpolation's noise can make it far too light.", "Coordinates of k are in the reciprocal axes of the conventional cell.", "The remaining notes are on the crystal's structure and ground state.", "In a crystal of molecules, the gap in r²SCAN+rVV10 was typically 35 to 45% narrower than by G₀W₀ in our tests."], "values": {"electron_mass_mₑ": 25, "electron_masses_by_direction_mₑ": {"at 15° from c": 12, "at 19° from the normal to the ac plane": 47, "at 25° from [110]": "over 50"}, "electron_density_of_states_mass_mₑ": 14, "effective_density_of_conduction_states_at_300_K_per_cm3": 1.3e+21, "conduction_bottom_at": "zone-boundary point k = (0.5, 0.5, 0)", "distance_to_the_next_conduction_band_eV": 0.0, "hole_mass_mₑ": 7.0, "hole_masses_by_direction_mₑ": {"at 2° from a": 3.2, "at 2° from the normal to the ab plane": 10, "normal to the ac plane": 47}, "hole_density_of_states_mass_mₑ": 6.2, "effective_density_of_valence_states_at_300_K_per_cm3": 3.9e+20, "valence_top_at": "zone-boundary point k = (0.5, 0.5, 0)", "distance_to_the_next_valence_band_eV": 0.0}, "structure": {"cell": {"a": 8.129, "b": 8.98, "c": 10.216, "alpha": 88.42, "beta": 83.54, "gamma": 70.83}, "sites": [["N", "2i", 0.0511, 0.2191, 0.3869], ["H", "2i", 0.0179, 0.3682, 0.8842], ["H", "2i", 0.043, 0.9614, 0.813], ["H", "2i", 0.183, 0.1614, 0.0254], ["H", "2i", 0.2202, 0.4899, 0.2507], ["H", "2i", 0.214, 0.8529, 0.2618], ["H", "2i", 0.2047, 0.9207, 0.0281], ["H", "2i", 0.1863, 0.3377, 0.0911], ["H", "2i", 0.2701, 0.1473, 0.7894], ["H", "2i", 0.2941, 0.0654, 0.5571], ["H", "2i", 0.3571, 0.8424, 0.3805], ["H", "2i", 0.3847, 0.1899, 0.0388], ["H", "2i", 0.3819, 0.6241, 0.0604], ["H", "2i", 0.4368, 0.8231, 0.2128], ["H", "2i", 0.4319, 0.3216, 0.3291], ["H", "2i", 0.4181, 0.8628, 0.7142], ["H", "2i", 0.4751, 0.1725, 0.4469], ["Al", "2i", 0.2817, 0.1186, 0.2684], ["C", "2i", 0.0261, 0.3354, 0.7818], ["C", "2i", 0.0544, 0.2469, 0.5196], ["C", "2i", 0.0922, 0.6304, 0.4239], ["C", "2i", 0.0995, 0.6933, 0.6541], ["C", "2i", 0.1071, 0.5844, 0.2931], ["C", "2i", 0.1219, 0.8487, 0.8482], ["C", "2i", 0.154, 0.7097, 0.78], ["C", "2i", 0.1694, 0.2099, 0.7279], ["C", "2i", 0.1845, 0.164, 0.5976], ["C", "2i", 0.2098, 0.8273, 0.9617], ["C", "2i", 0.2524, 0.2098, 0.0893], ["C", "2i", 0.3073, 0.6728, 0.9793], ["C", "2i", 0.3252, 0.8885, 0.2827], ["C", "2i", 0.4553, 0.1952, 0.3433], ["S", "2i", 0.2411, 0.5624, 0.538], ["S", "2i", 0.2927, 0.5529, 0.8576]], "relaxed_in": "r²SCAN+rVV10", "starting_structure": "a measured one from the Crystallography Open Database"}, "ground_state": {"method": "r²SCAN+rVV10", "program": "dft", "energy_above_hull_meV_per_atom": 232, "magnetic_order": "none"}, "notes_on_the_results": {"notes": ["Electrons, whose edge lies at the zone-boundary point k = (0.5, 0.5, 0): 12.2 mₑ at 15° from c, 47.1 at 19° from the normal to the ac plane and 61 at 25° from [110], with a harmonic mean of 25.1. Their density-of-states mass, with all bands and valleys, is 13.6 mₑ. At the edge's own wavevector, the next band lies 0.04 eV higher. Among the states within 0.1 eV of the edge, that vertical distance falls to zero.", "The remaining notes are on the crystal's structure and ground state.", "Its volume ends 7% smaller than in the measured structure from which it began. The calculation leaves out thermal and zero-point expansion."], "on_the_method": {"known_error": "We have no test on crystals of molecules or on bands as narrow as its electrons' and holes', whose masses depend strongly on the functional, and whose real carriers often hop as small polarons."}}, "run_times": {"this_property": ["r²SCAN+rVV10 single point with band energies, 5 runs (68 atoms, 18 k-points): from 5 s (bands at 1 k-point) to 1.9 min (bands at 320 k-points) on 16 vCPUs, summing to 3.2 min.", "BoltzTraP2, band interpolation and Boltzmann transport (68 atoms, 8 bands, 266 irreducible k-points): 2 s on 4 vCPUs (AMD EPYC).", "Together these used 52 vCPU-minutes."]}}